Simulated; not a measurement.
{"formula": "Ta3V8Au", "space_group": "P3m1", "property": "magnetic ground state among collinear orders", "method": {"name": "r²SCAN", "program": "dft", "known_error": "On metals of V to Ni other than oxides and halides in our tests, it told rightly whether a magnet has a net moment or is an antiferromagnet in 82 of 96, made strong magnets' net moments 14% too large on average, and gave moments to 13 of 22 that have no magnetic order. Its competing phases and elements may have used any of our builds. Put on one zero, their energies agreed within 0.13 meV per atom in nine of ten, but about one magnetic run in fifty ended in another state."}, "notes": ["The moments are spins alone, and a site's is that within a sphere whose radius is about 0.4 of its atom's shortest bond.", "A label such as V1 counts that element's sites, in the structure's order.", "The values with spin–orbit coupling rest on a further run, with no atom moved and the spins started along c. All the others leave it out.", "Plain r²SCAN's moments in the antiferromagnetic metals that we tested were about right where the measured ones are large, but 1 to 2 μB too high where those are about 2 μB or less. Plain r²SCAN also gives moments, small or large, to many metals that have no magnetic order."], "caution": "Some of these results are doubtful; see the notes after them.", "structure": {"cell": {"a": 5.025, "c": 8.132}, "sites": [["Ta", "1a", 0, 0, 0], ["Ta", "1a", 0, 0, 0.3728], ["Ta", "1b", "1/3", "2/3", 0.495], ["V", "1c", "2/3", "1/3", 0.4385], ["V", "1c", "2/3", "1/3", 0.9372], ["V", "3d", 0.4999, 0.5001, 0.1838], ["V", "3d", 0.8373, 0.1627, 0.6842], ["Au", "1b", "1/3", "2/3", 0.874]], "relaxed_in": "r²SCAN", "starting_structure": "a calculated one from the Alexandria database"}, "values": {"magnetic_order": "antiferromagnetic", "kind_of_order_is_decided_in_this_method": false, "net_moment_μB_per_formula_unit": 0.0, "site_moments_μB": {"V1": [0.25, -0.25], "V2": [0.79, -0.79], "V4": [0.03, -0.03], "Au": [0.03, -0.03]}, "with_spin_orbit": {"sizes_of_spin_moments_μB": {"V": {"from": 0.02, "to": 0.77}}}, "without_it_on_the_same_k_points": {"sizes_of_spin_moments_μB": {"V": {"from": 0.02, "to": 0.78}}}, "list_of_orders": [{"order": "the ground state's order (spins opposed in none of the V1–V2 pairs at 4.06 Å, all at 4.08 Å, none of the V1–V1 pairs at 5.03 Å and none of the V2–V2 pairs at 5.03 Å)", "energy_meV_per_magnetic_atom": -2.8}, {"order": "parallel spins", "energy_meV_per_magnetic_atom": 0}, {"order": "spins opposed in none of the V1–V2 pairs at 4.06 Å, none at 4.08 Å, 2/3 of the V1–V1 pairs at 5.03 Å and 2/3 of the V2–V2 pairs at 5.03 Å", "energy_meV_per_magnetic_atom": 9.4}]}, "ground_state": {"method": "r²SCAN", "program": "dft", "energy_above_hull_meV_per_atom": 82}, "notes_on_the_results": {"notes": ["By their coarse meshes of k-points, the list's energies can be several meV off.", "The magnetic order is undecided, since the lowest states are too close to rank with confidence. One of them has a net moment of 1.1 μB per formula unit, and the values are for another. Spins are parallel out to 5.03 Å, and opposed in all of the V2–V2 pairs at 8.13 Å and in none at 8.70 Å. That leaves out the V atoms with smaller moments. The spins form alternating (001) layers, 8.1 Å apart.", "This is the lowest state found from 15 collinear starts. The list's distances and energies, per magnetic atom, are from rougher runs with fewer k-points, on the structure relaxed from parallel spins. With the full k-points, and relaxed only where that promised a gain, this state lies 3.5 meV per magnetic atom below parallel spins. Relaxing this order promised next to no gain, so its structure is the one to which the parallel start relaxed. The list leaves out further states, from +10.3 up. The atoms that count as magnetic here are 1/8 of the V."]}}